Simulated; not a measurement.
{"formula": "Li2MnVSe4", "space_group": "P2/m", "property": "Bader charges", "method": {"name": "r²SCAN, with Bader's analysis of the density", "program": "our DFT code", "known_error": "In our tests on over 100 crystals, our DFT code's and VASP's mean charges of an element differed by 0.01 e in the median, and by about 0.3 e at most, in perchlorates, where our DFT code's match a calculation with all the electrons."}, "notes": ["A Bader charge is not an oxidation state: in a salt it's usually smaller, and in an alloy it also counts how the atoms share the space.", "Our own script averages the atoms' charges, and gives any maximum of the density on a bond between two like atoms of a non-metal or metalloid to those atoms.", "Electrons between the atoms, as in an electride, count as an atom's unless the density has a maximum there.", "The remaining notes are on the crystal's structure and ground state.", "Without a U, r²SCAN can turn an insulating sulfide or selenide with moments into a metal, as r²SCAN did GaV₄S₈ in our tests, though most such metals had no gap in HSE06 either.", "r²SCAN can give a metal moments that are too large, or that the real one lacks, and can choose the wrong order."], "values": {"mean_charges_e": {"Li": 0.9, "Mn": 1.21, "V": 1.44, "Se": -1.11}, "mean_basin_volumes_Å3": {"Li": 3.8, "Mn": 11.1, "V": 10.7, "Se": 30.3}}, "structure": {"cell": {"a": 6.503, "b": 3.674, "c": 6.67, "beta": 109.09}, "sites": [["Li", "1a", 0, 0, 0], ["Li", "1e", 0.5, 0.5, 0], ["Mn", "1f", 0, 0.5, 0.5], ["V", "1g", 0.5, 0, 0.5], ["Se", "2m", 0.2441, 0, 0.7292], ["Se", "2n", 0.26, 0.5, 0.2688]], "relaxed_in": "r²SCAN", "starting_structure": "a calculated one from the Alexandria database"}, "ground_state": {"method": "r²SCAN", "program": "our DFT code", "energy_above_hull_meV_per_atom": 12, "magnetic_order": "ferromagnetic"}, "run_times": {"this_property": ["Our DFT code, r²SCAN single point with Bader charges (8 atoms, 616 k-points, spin-polarised): 51 s on 16 vCPUs (Intel Xeon)."]}}